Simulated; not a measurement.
{"formula": "CoSn2F11", "space_group": "Ibam", "property": "band gap", "method": {"name": "HSE06, without phonons or spin–orbit coupling, but for the values that name the coupling", "program": "dft", "known_error": "In our tests on 44 magnetic insulators of 3d metals, HSE06 missed the measured gap, mostly an edge of absorption, by 0.7 eV on average, and was usually too wide."}, "notes": ["Excitations within a partly filled d shell can absorb light far below this gap.", "That is with the moments along c, and is only an estimate, since a magnet's band edges may be other states in the two methods.", "Coordinates of k are in the reciprocal axes of the conventional cell.", "The remaining notes are on the crystal's structure and ground state.", "r²SCAN+U can choose the wrong magnetic order, or give one to a crystal that really has none."], "values": {"band_gap_eV": 3.22, "gap_type": "indirect, but nearly direct", "valence_top_at": "Γ", "conduction_bottom_at": "zone-boundary point k = (0, 0, 1)", "least_direct_gap_eV": 3.23, "least_direct_gap_at": "Γ", "band_gap_with_spin_orbit_eV": 3.22, "sizes_of_the_largest_moments_within_atomic_spheres_μB": {"Co": 3.18, "F": 0.12}}, "structure": {"cell": {"a": 7.715, "b": 9.547, "c": 9.968}, "sites": [["Co", "4a", 0, 0, 0.25], ["Sn", "8j", 0.1189, 0.3081, 0], ["F", "4d", 0.5, 0, 0], ["F", "8j", 0.1396, 0.7166, 0], ["F", "16k", 0.079, 0.1322, 0.1287], ["F", "16k", 0.2166, 0.3889, 0.1604]], "relaxed_in": "r²SCAN+U (U = 2.3 eV on Co)", "starting_structure": "a calculated one from the Alexandria database"}, "ground_state": {"method": "r²SCAN+U", "program": "dft", "energy_above_hull_meV_per_atom": 118, "band_gap_eV": 1.47, "band_gap_with_spin_orbit_eV": 1.47, "magnetic_order": "antiferromagnetic"}, "notes_on_the_results": {"notes": ["Spin–orbit coupling doesn't change the gap in r²SCAN+U on this structure, and so is taken not to change HSE06's."]}, "run_times": {"this_property": ["HSE06 single point with band energies (28 atoms, 3×3×3 k-mesh, bands at 5 k-points, spin-polarised): 2.5 min on 16 vCPUs (AMD EPYC)."]}}